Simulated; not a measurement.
{"formula": "K2TbDySe4", "space_group": "P2/m", "property": "orbital make-up of the electronic states", "method": {"name": "r²SCAN+rVV10, with Löwdin's projections of the states", "program": "our DFT code", "known_error": "In our tests on 61 crystals, our DFT code and VASP agreed within 0.05 eV on a centre and 1 point on a share nine times in ten, but another choice of orbitals often changes a share by 10 to 60% of itself, and typically moves a centre by 0.1 eV, or by 0.3 for an early metal's d and 0.7 for a metal's p."}, "notes": ["Our DFT code projects the states on free atoms' orbitals, made orthogonal by Löwdin's method, and our own script averages over energy, so counts and shares are approximate.", "A shell's centre is the mean energy of the middle 80% of its filled states, over all its element's atoms, and its marks are the means around their 10% and 90% points. Its count includes its share of the bonds, so a formally empty shell has one too.", "Energies are from the valence-band top, and states are counted down to −17 eV. A shell may have gaps between its marks, so its centre is a mean and needn't be a level. Weight in a distant band can pull a mark far out, and the centre too.", "The shares of the highest filled and the lowest empty state are means over any states that are degenerate with them. Those within 0.3 eV can differ, since a flatter band nearby can outweigh that state.", "The rest of the states lies in shells that aren't named, such as most elements' outer s, or in no orbital, as between the atoms. Most metals' empty p shells aren't projected on, so their neighbours' counts and shares take in part of that weight.", "The d shells of Tb and Dy are wide enough to take in part of the neighbours' states, so their weight in the filled states can be too high.", "These states are calculated without spin–orbit coupling, which would split Se 4p.", "The remaining notes are on the crystal's structure and ground state.", "Tb and Dy are calculated as trivalent, with their 4f electrons held in the core, so those moments and levels are left out. Their PAW files are pslibrary's, regenerated with an added f projector that was set by agreement with VASP.", "The gap in r²SCAN+rVV10 is usually too narrow, but the 4f levels that are left out, above all Pr's and Tb's, can really lie inside a wide gap, and make the real one narrower still."], "values": {"filled_shells": {"K 3p": {"electrons_per_atom": 6.0, "centre_eV": -13.16, "lower_mark_eV": -13.3, "upper_mark_eV": -12.9}, "Tb 5d": {"electrons_per_atom": 1.8, "centre_eV": null, "lower_mark_eV": null, "upper_mark_eV": -1.2}, "Dy 5d": {"electrons_per_atom": 1.8, "centre_eV": null, "lower_mark_eV": null, "upper_mark_eV": -1.2}, "Se 4p": {"electrons_per_atom": 4.9, "centre_eV": -1.58, "lower_mark_eV": -2.7, "upper_mark_eV": -0.6}}, "shares_within_0.3_eV_of_the_valence_band_top_percent": {"Se 4p": 95, "Tb 5d": 1, "Dy 5d": 1, "the rest": 2}, "shares_within_0.3_eV_of_the_conduction_band_bottom_percent": {"Tb 5d": 39, "Dy 5d": 37, "Se 4p": 8, "the rest": 16}, "shares_of_the_highest_filled_state_percent": {"Se 4p": 99, "the rest": 1}, "shares_of_the_lowest_empty_state_percent": {"Dy 5d": 43, "Tb 5d": 35, "Se 4p": 7, "the rest": 16}}, "structure": {"cell": {"a": 7.233, "b": 4.174, "c": 7.929, "beta": 107.7}, "sites": [["K", "1a", 0, 0, 0], ["K", "1e", 0.5, 0.5, 0], ["Tb", "1f", 0, 0.5, 0.5], ["Dy", "1g", 0.5, 0, 0.5], ["Se", "2m", 0.2372, 0, 0.7083], ["Se", "2n", 0.265, 0.5, 0.2922]], "relaxed_in": "r²SCAN+rVV10", "starting_structure": "a calculated one from the Alexandria database"}, "ground_state": {"method": "r²SCAN+rVV10", "program": "our DFT code", "energy_above_hull_meV_per_atom": 0, "magnetic_order_without_4f_moments": "none"}, "notes_on_the_results": {"notes": ["Part of Tb 5d lies far down, among the s bands, which pull its lower mark down to −10.6 eV, and can pull its centre too, which comes out at −2.69 eV, so neither is given as a value.", "Part of Dy 5d lies far down, among the s bands, which pull its lower mark down to −10.8 eV, and can pull its centre too, which comes out at −2.71 eV, so neither is given as a value.", "The highest energy at which K 3p holds most of the states is −13.02 eV, and the next band begins 0.75 eV above that."]}, "run_times": {"this_property": ["Our DFT code, r²SCAN+rVV10 single point with density of states (8 atoms, 96 k-points, 832-point k-mesh for the density of states): 38 s on 16 vCPUs (Intel Xeon)."]}}